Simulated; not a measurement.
{"material": "amorphous C₈₂H₁₈ at 2.656 g/cm³", "family": "covalent amorphous films", "design": {"base": "C", "second": "H", "second_percent": 18, "third": null, "third_percent": 0, "fourth": null, "fourth_percent": 0, "packing": 86}, "nominal_atomic_percent": {"C": 82.0, "H": 18.0}, "method": "One cell of this glass, which learned potentials quenched from the melt and DFT then relaxed. One cell's values scatter about the glass's. Springs hindered gas molecules from forming while it was hot, and where there is Si they also hinder any O from bonding to C or H. The density is an input. So fast a quench leaves far more dangling bonds than a real film has, and the composition may really crystallise or unmix. VASP then calculated the cells in r²SCAN+rVV10 at one k-point, without spin. A cell counts as relaxed if no force is over 0.15 eV/Å. A learned potential proposes how the ions follow a strain or a field, and directions in which it slides are pinned. That can leave one cell's modulus a fifth too high. The moduli are Voigt's averages, an upper bound. Neighbours are counted within 0.4 Å of the sum of their covalent radii but not across four-membered rings, and their means are over the atoms other than hydrogen. The mean bond length averages each kind of bond's median, and leaves out bonds to hydrogen. The formation energy is from the elements' crystals and molecules, whose runs had their own cutoff and k-meshes, with no correction. The electrons' responses are plain r²SCAN's. The spectrum is of independent electrons on a finer mesh, with the empty bands raised by HSE06's shift. The index is at 633 nm, from ε∞ in a finite field, with that spectrum's dispersion. A defect's absorption can pull a cell's index below √ε∞.", "check_against_measurements": {"summary": "Against measurements on deposited films, at their measured densities, this method's mean error, and its root-mean-square error in a change, were: Young's modulus 15% high and 31% (9 cases, and 4 with no value); index 31% high and 76% (10 cases, and 7 with no value); dielectric constant κ 4% low and 23% (13 cases, and 1 with no value). Over amorphous materials of all sorts, they were 1% high and 2% for 50 bond lengths, and 1% high and 13% for 53 coordination numbers. The index did no better than predicting no change. No formation energy or thermal conductivity was compared.", "properties": {"Young's modulus": {"bar": "missed, with an error in a change of 31%, against a bar of 22% and 143% for predicting no change", "least_change_taken_as_resolved": "37%"}, "dielectric constant κ": {"bar": "missed, with an error in a change of 23%, against a bar of 15% and 40% for predicting no change", "least_change_taken_as_resolved": "27%"}, "mean bond length": {"bar": "missed, with an error in a change of 2.7% among films, against a bar of 2% and 22% for predicting no change", "least_change_taken_as_resolved": "4%"}, "mean coordination number": {"bar": "missed, with an error in a change of 13% (15% among films), against a bar of 10% and 69% for predicting no change", "least_change_taken_as_resolved": "17%"}}, "failed": {"refractive index": "an error in a change of 76%, against a bar of 3.5% and 18% for predicting no change"}}, "atoms_in_the_cell": {"C": 91, "H": 20}, "density_g_per_cm3": 2.656, "youngs_modulus_gpa": 407.88, "mean_coordination": 3.462, "mean_bond_length_angstrom": 1.475, "formation_energy_ev_per_atom": 0.46, "pressure_gpa": 18.724, "bulk_modulus_gpa": 268.139, "shear_modulus_gpa": 163.613, "failures": [], "structure_from_the_learned_potential": {"cubic_cell_side_angstrom": 8.862, "positions_angstrom": {"C": [[5.037, 6.187, 4.179], [2.488, 5.376, 6.632], [2.721, 7.631, 0.591], [2.873, 5.179, 2.559], [0.255, 2.088, 8.584], [6.619, 1.484, 1.515], [2.312, 0.738, 8.203], [5.553, 3.861, 4.437], [5.876, 8.134, 1.442], [6.704, 8.462, 2.754], [1.838, 8.447, 7.082], [8.803, 2.288, 7.28], [0.816, 6.234, 8.202], [6.788, 7.721, 0.302], [5.713, 0.016, 3.976], [0.839, 4.001, 4.059], [7.68, 8.384, 5.191], [1.092, 7.508, 4.326], [6.023, 5.787, 1.735], [0.87, 0.743, 8.75], [7.919, 5.02, 2.956], [7.036, 1.859, 5.113], [4.041, 5.89, 8.436], [4.768, 4.661, 8.09], [2.036, 8.418, 5.338], [3.524, 8.168, 5.167], [0.597, 8.837, 1.212], [2.077, 7.214, 8.039], [4.092, 2.989, 2.916], [1.222, 4.982, 7.479], [8.804, 1.123, 6.552], [0.563, 2.362, 1.951], [8.222, 8.035, 7.476], [8.317, 6.606, 7.613], [3.571, 2.347, 1.666], [5.731, 1.939, 7.739], [6.785, 5.579, 5.794], [0.019, 5.137, 3.87], [1.08, 3.824, 5.355], [2.629, 1.186, 3.472], [3.902, 1.51, 6.208], [4.248, 8.371, 3.748], [3.073, 6.275, 7.557], [1.387, 3.33, 2.815], [7.184, 6.127, 2.593], [8.308, 5.833, 6.138], [7.154, 2.527, 0.767], [5.482, 8.563, 6.558], [0.046, 0.967, 2.333], [6.362, 2.938, 8.56], [8.43, 7.565, 4.229], [2.928, 6.459, 2.986], [7.551, 7.342, 3.064], [6.029, 6.614, 4.997], [1.754, 4.51, 1.907], [4.747, 4.864, 3.987], [8.266, 3.38, 6.637], [4.238, 0.208, 6.067], [3.096, 4.094, 6.46], [4.966, 6.914, 1.748], [1.661, 7.894, 1.695], [6.614, 5.389, 0.44], [6.245, 8.074, 5.176], [4.179, 3.718, 7.199], [7.307, 3.133, 5.66], [3.92, 4.395, 3.027], [2.702, 1.925, 5.617], [4.626, 2.401, 7.031], [3.333, 0.142, 0.249], [6.569, 4.203, 5.26], [7.45, 0.807, 2.347], [4.305, 7.005, 3.2], [7.199, 8.763, 8.251], [5.928, 1.522, 4.265], [5.979, 4.284, 8.609], [3.98, 0.916, 1.487], [7.198, 6.457, 8.677], [5.195, 2.62, 3.862], [0.229, 4.563, 6.452], [2.292, 3.195, 5.798], [0.474, 0.041, 7.386], [0.12, 6.319, 4.79], [1.961, 0.989, 4.786], [2.627, 2.465, 2.855], [1.772, 7.317, 2.934], [6.133, 0.601, 7.524], [7.948, 0.89, 5.512], [3.536, 0.412, 2.882], [3.909, 6.682, 0.755], [8.586, 2.909, 0.837], [5.419, 0.684, 1.287]], "H": [[0.465, 0.614, 3.252], [7.952, 7.981, 6.271], [3.746, 7.154, 5.473], [2.058, 4.147, 0.929], [8.621, 8.155, 1.017], [0.923, 5.181, 1.787], [2.547, 1.718, 7.826], [7.701, 0.71, 8.779], [0.96, 1.37, 4.684], [0.683, 6.081, 0.403], [7.682, 4.055, 2.538], [5.328, 7.602, 7.067], [6.295, 5.565, 6.777], [3.521, 2.995, 0.803], [5.579, 4.886, 2.123], [2.148, 5.814, 5.694], [4.183, 8.784, 8.471], [1.425, 2.072, 1.354], [8.69, 3.972, 0.631], [1.523, 4.166, 8.13]]}}, "structure_relaxed_by_dft": {"cubic_cell_side_angstrom": 8.862, "positions_angstrom": {"C": [[5.016, 6.171, 4.214], [2.499, 5.398, 6.622], [2.695, 7.639, 0.583], [2.863, 5.182, 2.537], [0.285, 2.132, 8.59], [6.614, 1.468, 1.501], [2.318, 0.74, 8.179], [5.542, 3.842, 4.442], [5.852, 8.112, 1.443], [6.683, 8.445, 2.744], [1.831, 8.461, 7.082], [8.797, 2.301, 7.281], [0.826, 6.244, 8.209], [6.779, 7.72, 0.312], [5.711, 8.855, 3.983], [0.842, 4.004, 4.06], [7.697, 8.338, 5.207], [1.095, 7.51, 4.315], [6.009, 5.763, 1.741], [0.892, 0.789, 8.768], [7.908, 4.998, 2.942], [7.046, 1.842, 5.081], [4.054, 5.909, 8.432], [4.793, 4.685, 8.08], [2.034, 8.427, 5.331], [3.527, 8.169, 5.171], [0.606, 0.002, 1.222], [2.062, 7.218, 8.042], [4.092, 2.986, 2.916], [1.244, 4.996, 7.471], [8.757, 1.122, 6.569], [0.533, 2.374, 1.976], [8.252, 8.057, 7.559], [8.321, 6.62, 7.635], [3.569, 2.356, 1.657], [5.727, 1.949, 7.746], [6.794, 5.57, 5.801], [0.017, 5.124, 3.857], [1.094, 3.821, 5.355], [2.635, 1.185, 3.463], [3.93, 1.522, 6.177], [4.243, 8.357, 3.76], [3.086, 6.296, 7.548], [1.381, 3.338, 2.817], [7.169, 6.106, 2.59], [8.32, 5.837, 6.115], [7.133, 2.548, 0.784], [5.478, 8.556, 6.607], [0.034, 0.97, 2.346], [6.367, 2.953, 8.565], [8.434, 7.557, 4.179], [2.904, 6.447, 3.002], [7.568, 7.334, 2.998], [6.011, 6.599, 5.022], [1.74, 4.505, 1.894], [4.715, 4.846, 4.021], [8.296, 3.378, 6.605], [4.24, 0.199, 6.096], [3.117, 4.12, 6.446], [4.943, 6.891, 1.766], [1.647, 7.892, 1.688], [6.653, 5.381, 0.466], [6.245, 8.053, 5.173], [4.193, 3.739, 7.192], [7.324, 3.123, 5.624], [3.902, 4.391, 3.041], [2.721, 1.941, 5.608], [4.644, 2.421, 7.016], [3.323, 0.133, 0.245], [6.565, 4.188, 5.268], [7.437, 0.782, 2.323], [4.293, 6.984, 3.22], [7.209, 8.789, 8.282], [5.927, 1.496, 4.264], [6.013, 4.314, 8.581], [3.964, 0.917, 1.473], [7.187, 6.478, 8.686], [5.192, 2.607, 3.86], [0.25, 4.575, 6.443], [2.308, 3.21, 5.789], [0.472, 0.054, 7.388], [0.125, 6.319, 4.759], [1.965, 1.003, 4.782], [2.628, 2.472, 2.848], [1.766, 7.318, 2.921], [6.117, 0.608, 7.568], [7.955, 0.869, 5.507], [3.542, 0.411, 2.878], [3.886, 6.661, 0.762], [8.573, 2.933, 0.844], [5.413, 0.681, 1.276]], "H": [[0.432, 0.63, 3.283], [8.031, 7.87, 6.146], [3.73, 7.151, 5.481], [2.036, 4.14, 0.914], [8.639, 8.174, 1.007], [0.908, 5.179, 1.783], [2.561, 1.719, 7.806], [7.709, 0.726, 8.804], [0.963, 1.394, 4.69], [0.698, 6.084, 0.412], [7.638, 4.027, 2.56], [5.372, 7.59, 7.113], [6.339, 5.573, 6.801], [3.504, 2.998, 0.788], [5.597, 4.84, 2.117], [2.163, 5.848, 5.683], [4.175, 8.766, 8.472], [1.392, 2.081, 1.393], [8.662, 4.01, 0.674], [1.541, 4.176, 8.121]]}}, "run_times": ["melt and quenches on learned NEPs in LAMMPS, and an anneal on PET-MAD-S 1.6, 6 runs (111 to 112 atoms): 6,472 to 8,138 s each on 4 vCPUs (AMD EPYC).", "r²SCAN+rVV10 relaxation in VASP, 5 runs (111 to 112 atoms): 247 to 1,409 s each on 16 vCPUs (AMD EPYC, Intel Xeon).", "a step, with no result, 3 runs: 42 to 63 s each on 16 vCPUs (AMD EPYC, Intel Xeon).", "r²SCAN+rVV10 elastic constants in VASP, 5 runs (111 to 112 atoms): 577 to 995 s each on 16 vCPUs (AMD EPYC).", "HSE06 levels in VASP, 3 runs (111 to 112 atoms): 262 to 380 s each on 16 vCPUs (AMD EPYC, Intel Xeon).", "r²SCAN optical spectrum in VASP, 3 runs (111 to 112 atoms): 322 to 727 s each on 16 vCPUs (AMD EPYC, Intel Xeon)."]}